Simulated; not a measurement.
{"defect": "Si in place of Hf", "place": "3.4 Å from the electrode's outer plane at interface 1, in the amorphous HfO₂", "stack": "amorphous HfO₂ and amorphous SiO₂ between TiN(001) electrodes with 1.7 more O per nm²", "series": ["Si in place of the oxide's cation, in a stack of amorphous HfO₂ and amorphous SiO₂ between TiN(001) electrodes with 1.7 more O per nm², by its depth", "Impurities in place of the oxide's cation at interface 1, in a stack of amorphous HfO₂ and amorphous SiO₂ between TiN(001) electrodes with 1.7 more O per nm², by the element"], "model": "The clean cell has 311 atoms and an area of 116 Å², with sides of 10.8 and 10.8 Å. It repeats the electrode and the oxide with no vacuum, so it's a shorted capacitor with two interfaces, whose outer planes of metal are 23.0 Å apart. The amorphous HfO₂ lies at interface 1 and reaches 12.2 Å from it, and the amorphous SiO₂ at interface 2. The electrode is 5 atomic planes of rock-salt TiN(001). It has r²SCAN's lattice. The oxide has 2 O atoms beyond its formula for each interface. So thin a glass lies partly in layers along the electrodes. The clean stack has fields of its own, which a charged defect feels: its bands fall towards the boundary between the oxides from both sides, by about 1.2 eV through the SiO₂. The learned potential PET-MAD melted the oxide and cooled it over 19 ps to its bulk's density, with springs that kept the electrode whole, the silica fully bonded and the layers from mixing. r²SCAN took the lowest of 3 such stacks, tried 56 local disturbances on it (none of the last round lowered it by over 0.06 eV), and relaxed its atoms and period. It is one model, and a real interface has many structures. A barrier comes from a straight line through the oxide's inner potentials, extended towards the metal, though in a glass they can bend. ", "method": "Plane-wave PAW DFT, with waves that fade out about a cutoff of 510 eV and end at 561, a shifted 2×2×1 k-mesh and 0.2 eV of Gaussian smearing, extrapolated to none. The meta-GGA r²SCAN relaxed all the atoms. The screened hybrid HSE06, the meta-GGA LAK and the GGA PBEsol are single points on its structures. Each functional's last run had a search for lower electronic states, and a free spin unless a note says otherwise. A hybrid gives the oxide the widest gap of these, and is the least suited to the metal. The learned potential PET-MAD relaxed 30 starts at this site. r²SCAN relaxed 3 of the resulting forms. Before r²SCAN's lowest form was chosen, another learned potential relaxed 64 distortions of the best so far, and r²SCAN relaxed 3 of the new forms that it gave. The lattice is the clean stack's. Every formation energy includes r²SCAN's step to a 4×4×1 mesh, which is −0.02 eV. The oxide's band edges are its bulk's in the same functional, lined up by the potential at its inner atoms. A glass's lie in the tails of its bands. The cell is neutral, so any charge on the defect comes from the electrodes, whose Fermi level sets it. Every value is for this cell's 8.6 × 10¹³ defects per cm², with no correction to a lone defect. Inside the oxide that density favours smaller charges, lowers a positive defect's levels and raises a negative one's. No value has vibrations or temperature.", "known_errors": "Against 10 measured barriers for electrons, in stacks with stoichiometric interfaces, HSE06 was 1.34 eV off on average (42% of their size), mostly too low. That failed our check, as it did no better between like cases than predicting no change. Against 8 measured barriers for electrons, in stacks with oxidised interfaces, HSE06 was 0.80 eV off on average (25% of their size), mostly too low. That failed our check, as it did no better between like cases than predicting no change. A defect's shift of the barrier had the measured sign in 9 of 9 cases in HSE06, as a median over sites, though 7 of those medians were under 0.1 eV. No formation energy or size of a shift was checked. Where this model's barriers differ from a real gate's, a defect inside the oxide can take another charge there, and its energy differs by about its charge times that. In r²SCAN, doubling the cell's area (at one k-point) lowered the formation energies of charged defects inside the oxide by 0.07 to 0.21 eV in HfO₂ (four cases, averaging 3.5% of their mean size) and by 0.4 to 0.5 eV in SiO₂ (three, 23%). It moved two in amorphous Al₂O₃ by −0.1 and +0.7 eV, the second of which had rebuilt the small cell's glass, and two at an interface by up to 0.06 eV. A harder search, from other random starts, agreed within 0.02 eV in 22 of 23 sampled cases, and lowered one O vacancy in a glass by 1.4 eV (23%). Both used only PET-MAD. Further starts from another learned potential lowered 5 of 50 cases by over 0.1 eV, by a median of 0.4 eV (19%) and up to 4.8, and the method says whether this case had those. No search annealed, so a lower form can still be missed, above all in a glass.", "notes": ["The barrier's shift is this form's, and not the defect's in general. In r²SCAN another form, in which no atom has left its site, is 0.32 eV higher, and at this cell's density shifts it by −0.03 eV instead of −0.14."], "conventions": "A formation energy exchanges atoms with Si and hcp Hf. A solid element has its r²SCAN structure and no spin, and a hybrid's energy for a metal is a doubtful zero. Edges and peaks count from the Fermi level, and the near atoms' places from the defect, with z rising through the oxide from interface 1 to 2. The barrier runs from the Fermi level to the oxide's conduction edge. The bands' shift fades towards a far electrode because the two are shorted. The barrier's shift follows that of the bands back to the nearer interface, and a positive one raises the electrode's effective work function. A peak is one in the density of Kohn–Sham states on the oxide's atoms near the defect, between −5 and +2.8 eV, and isn't a charge transition level. An orbital of both spins that lay wholly on those atoms would count as two states.", "the_site_in_the_clean_stack_in_r²SCAN": [{"atom": "Hf140", "bonds_angstrom": ["O 2.00", "O 2.03", "O 2.13", "O 2.14", "O 2.18", "O 2.18", "N 2.54"], "bader_charge": 2.63}], "formation_energy_eV": {"HSE06": 2.95, "LAK": 3.19, "r²SCAN": 3.17, "PBEsol": 2.95}, "shift_of_that_barrier_eV": {"HSE06": -0.14, "LAK": -0.14, "r²SCAN": -0.14, "PBEsol": -0.14}, "agreement_of_the_functionals": {"formation_energy": "the same sign in all, with a spread of 0.24 eV, or 8% of its mean size", "shift_of_the_barrier": "the same sign in all, with a spread of 0.00 eV, or 0% of its mean size"}, "relaxed_structure": {"r²SCAN": {"bonds_angstrom": {"Si312": {"O166": 1.62, "O233": 1.65, "O219": 1.66, "O213": 1.68}}, "new_bonds_between_host_atoms_angstrom": {"O154–Hf227": 2.18}, "broken_bonds_angstrom": {"O141–Hf227": 3.2, "Hf149–O198": 2.92, "Hf156–O223": 2.99, "O203–Hf227": 3.21}, "largest_move_of_a_host_atom_angstrom": {"within 5 Å": 0.69, "beyond": 0.32}, "near_atoms_angstrom": {"Si312": [0.0, 0.0, 0.0], "O166": [-1.36, 0.41, 0.78], "O233": [1.17, -0.57, 1.02], "O219": [-0.12, -1.28, -1.04], "O213": [0.97, 1.08, -0.85], "Hf199": [1.9, -1.81, -0.83], "O217": [-1.24, 2.48, -1.3], "O165": [-2.82, -0.08, -1.4], "Hf156": [0.44, 3.12, -0.45], "O141": [1.02, 2.7, 1.6], "O180": [-1.73, -2.75, 0.87], "Hf227": [1.74, -0.08, 3.0], "Hf195": [-3.17, -1.45, 0.05], "N112": [-0.69, 0.33, -3.41], "O285": [-0.15, -0.92, 3.39], "O158": [-3.35, 0.53], "Ti116": [1.3, 0.76, -3.4]}}}, "other_minima_without_the_electronic_search": {"r²SCAN": [{"eV_higher": 0.24, "bonded_to": "four O"}, {"eV_higher": 0.32, "bonded_to": "four O"}, {"eV_higher": 0.46, "bonded_to": "five O"}, {"eV_higher": 0.53, "bonded_to": "four O"}, {"eV_higher": 0.96, "bonded_to": "three O and one Hf"}]}, "electrons": {"HSE06": {"oxide_edges_nearest_the_defect_in_the_clean_stack_eV": {"valence": -4.23}, "those_edges_as_the_layer_of_defects_shifts_them_eV": {"valence": -4.24}, "peaks_that_it_adds_in_that_gap": "none found", "bader_electrons_gained_by_the_electrode": -0.04, "bader_charges": {"Si312": 3.28, "O166": -1.59, "O233": -1.55, "O219": -1.55, "O213": -1.58}, "their_changes_from_the_clean_stack": {"O166": -0.24, "O233": -0.19, "O219": -0.21, "O213": -0.16}, "spin_on_the_near_atoms_muB": 0.0, "shift_of_the_oxide's_bands_eV_by_distance_from_that_interface": {"5 Å": -0.01, "9 Å": -0.08, "12 Å": -0.14, "15 Å": -0.11, "19 Å": -0.04}}, "LAK": {"oxide_edges_nearest_the_defect_in_the_clean_stack_eV": {"valence": -3.53}, "those_edges_as_the_layer_of_defects_shifts_them_eV": {"valence": -3.54, "conduction": 1.04}, "peaks_that_it_adds_in_that_gap": "none found", "bader_electrons_gained_by_the_electrode": -0.02, "bader_charges": {"Si312": 3.33, "O166": -1.6, "O233": -1.56, "O219": -1.56, "O213": -1.59}, "their_changes_from_the_clean_stack": {"O166": -0.25, "O233": -0.2, "O219": -0.22, "O213": -0.17}, "spin_on_the_near_atoms_muB": 0.0, "shift_of_the_oxide's_bands_eV_by_distance_from_that_interface": {"5 Å": -0.02, "9 Å": -0.08, "12 Å": -0.14, "15 Å": -0.11, "19 Å": -0.04}}, "r²SCAN": {"oxide_edges_nearest_the_defect_in_the_clean_stack_eV": {"valence": -3.39}, "those_edges_as_the_layer_of_defects_shifts_them_eV": {"valence": -3.4}, "peaks_that_it_adds_in_that_gap": "none found", "bader_electrons_gained_by_the_electrode": -0.03, "bader_charges": {"Si312": 3.29, "O166": -1.58, "O233": -1.54, "O219": -1.54, "O213": -1.57}, "their_changes_from_the_clean_stack": {"O166": -0.26, "O233": -0.21, "O219": -0.22, "O213": -0.18}, "spin_on_the_near_atoms_muB": 0.0, "shift_of_the_oxide's_bands_eV_by_distance_from_that_interface": {"5 Å": -0.02, "9 Å": -0.08, "12 Å": -0.15, "15 Å": -0.11, "19 Å": -0.04}}, "PBEsol": {"oxide_edges_nearest_the_defect_in_the_clean_stack_eV": {"valence": -2.96}, "those_edges_as_the_layer_of_defects_shifts_them_eV": {"valence": -2.97, "conduction": 0.92}, "peaks_that_it_adds_in_that_gap": "none found", "bader_electrons_gained_by_the_electrode": -0.03, "bader_charges": {"Si312": 3.19, "O166": -1.53, "O233": -1.49, "O219": -1.49, "O213": -1.52}, "their_changes_from_the_clean_stack": {"O166": -0.26, "O233": -0.21, "O219": -0.23, "O213": -0.18}, "spin_on_the_near_atoms_muB": 0.0, "shift_of_the_oxide's_bands_eV_by_distance_from_that_interface": {"5 Å": -0.02, "9 Å": -0.08, "12 Å": -0.14, "15 Å": -0.1, "19 Å": -0.04}}}, "run_times": ["search of the defect's forms with the learned potential PET-MAD (311 atoms): 553 s on 16 vCPUs (AMD EPYC).", "relaxation with r²SCAN, 8 runs (311 atoms): 142 to 958 s each on 16 vCPUs (AMD EPYC, Intel Xeon).", "single point with r²SCAN, 4 runs (311 atoms): 431 to 1,364 s each on 32 vCPUs (AMD EPYC, Intel Xeon).", "relaxations with a learned potential, and not DFT (311 atoms): 16 s on one shared H100.", "single point with HSE06 (311 atoms): 339 s on one H100.", "single point with HSE06 (311 atoms): 380 s on one H200.", "single point with LAK, 2 runs (311 atoms): 738 to 1,266 s each on 32 vCPUs (AMD EPYC).", "single point with PBEsol, 2 runs (311 atoms): 500 to 624 s each on 32 vCPUs (AMD EPYC)."]}